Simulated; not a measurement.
{"formula": "SnP2O7", "space_group": "P2_1/c", "property": "orbital make-up of the electronic states", "method": {"name": "r²SCAN, with Löwdin's projections of the states", "program": "our DFT code", "known_error": "In our tests on 61 crystals, our DFT code and VASP agreed within 0.05 eV on a centre and 1 point on a share nine times in ten, but another choice of orbitals often changes a share by 10 to 60% of itself, and typically moves a centre by 0.1 eV, or by 0.3 for an early metal's d and 0.7 for a metal's p."}, "notes": ["Our DFT code projects the states on free atoms' orbitals, made orthogonal by Löwdin's method, and our own script averages over energy, so counts and shares are approximate.", "A shell's centre is the mean energy of the middle 80% of its filled states, over all its element's atoms, and its marks are the means around their 10% and 90% points. Its count includes its share of the bonds, so a formally empty shell has one too.", "What a shell has below the lowest energy that is counted, as in the 2s bands of N, O and F, is left out, so its count can be short.", "Energies are from the valence-band top, and states are counted down to −12 eV, or −17 for Sn 5s. A shell may have gaps between its marks, so its centre is a mean and needn't be a level. Weight in a distant band can pull a mark far out, and the centre too.", "The shares of the highest filled and the lowest empty state are means over any states that are degenerate with them. Those within 0.3 eV can differ, since a flatter band nearby can outweigh that state.", "The rest of the states lies in shells that aren't named, such as most elements' outer s, or in no orbital, as between the atoms.", "These states are calculated without spin–orbit coupling, which would split Sn 5p.", "The remaining notes are on the crystal's structure and ground state.", "The gap in r²SCAN is typically 20 to 30% too narrow, by our tests."], "structure": {"cell": {"a": 8.698, "b": 5.074, "c": 13.637, "beta": 114.6}, "sites": [["Sn", "4e", 0.2359, 0.2458, 0.4773], ["P", "4e", 0.1803, 0.742, 0.1196], ["P", "4e", 0.34, 0.7465, 0.3628], ["O", "4e", 0.011, 0.6676, 0.6149], ["O", "4e", 0.1747, 0.0452, 0.586], ["O", "4e", 0.2157, 0.57, 0.8808], ["O", "4e", 0.2538, 0.5848, 0.5598], ["O", "4e", 0.3082, 0.0418, 0.8776], ["O", "4e", 0.3135, 0.7288, 0.7409], ["O", "4e", 0.4797, 0.1645, 0.5752]], "relaxed_in": "r²SCAN", "starting_structure": "a calculated one from the Materials Project"}, "values": {"filled_shells": {"Sn 5s": {"electrons_per_atom": 0.6, "centre_eV": -8.07, "lower_mark_eV": -9.9, "upper_mark_eV": -4.3}, "Sn 5p": {"electrons_per_atom": 0.9, "centre_eV": -5.47, "lower_mark_eV": -7.6, "upper_mark_eV": -2.3}, "P 3p": {"electrons_per_atom": 1.1, "centre_eV": -5.19, "lower_mark_eV": -8.9, "upper_mark_eV": -2.2}, "O 2p": {"electrons_per_atom": 5.0, "centre_eV": -2.62, "lower_mark_eV": -7.0, "upper_mark_eV": -0.4}}, "shares_within_0.3_eV_of_the_valence_band_top_percent": {"O 2p": 98, "the rest": 2}, "shares_within_0.3_eV_of_the_conduction_band_bottom_percent": {"Sn 5s": 46, "O 2p": 17, "P 3p": 2, "Sn 5p": 1, "the rest": 35}, "shares_of_the_highest_filled_state_percent": {"O 2p": 98, "the rest": 1}, "shares_of_the_lowest_empty_state_percent": {"Sn 5s": 46, "O 2p": 15, "P 3p": 1, "the rest": 38}}, "ground_state": {"method": "r²SCAN", "program": "our DFT code", "energy_above_hull_meV_per_atom": 0, "magnetic_order": "none"}, "run_times": {"this_property": ["Our DFT code, r²SCAN single point with density of states (40 atoms, 45 k-points, 385-point k-mesh for the density of states): 81 s on 16 vCPUs (AMD EPYC)."]}}